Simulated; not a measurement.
{"formula": "LaCoRhGe2", "space_group": "I-4m2", "property": "Bader charges", "method": {"name": "r²SCAN, with Bader's analysis of the density", "program": "our DFT code", "known_error": "In our tests on over 100 crystals, our DFT code's and VASP's mean charges of an element differed by 0.01 e in the median, and by about 0.3 e at most, in perchlorates, where our DFT code's match a calculation with all the electrons."}, "notes": ["A Bader charge is not an oxidation state: in a salt it's usually smaller, and in an alloy it also counts how the atoms share the space.", "Our own script averages the atoms' charges, and gives any maximum of the density on a bond between two like atoms of a non-metal or metalloid to those atoms.", "Electrons between the atoms, as in an electride, count as an atom's unless the density has a maximum there.", "The remaining notes are on the crystal's structure and ground state.", "r²SCAN puts the magnetic metals Cr, Fe and Co too low in energy beside many of their compounds, so one that has been made can seem unstable, most of all where that element is among its competing phases.", "r²SCAN can give a metal moments that are too large, or that the real one lacks, and can choose the wrong order."], "values": {"mean_charges_e": {"La": 1.57, "Co": -0.1, "Rh": -0.8, "Ge": -0.34}, "mean_basin_volumes_Å3": {"La": 21.1, "Co": 14.2, "Rh": 19.3, "Ge": 18.2}}, "structure": {"cell": {"a": 4.222, "c": 10.215}, "sites": [["La", "2a", 0, 0, 0], ["Co", "2c", 0, 0.5, 0.25], ["Rh", "2d", 0, 0.5, 0.75], ["Ge", "4e", 0, 0, 0.3661]], "relaxed_in": "r²SCAN", "starting_structure": "a calculated one from the Alexandria database"}, "ground_state": {"method": "r²SCAN", "program": "our DFT code", "energy_above_hull_meV_per_atom": 13, "magnetic_order": "antiferromagnetic"}, "run_times": {"this_property": ["Our DFT code, r²SCAN single point with Bader charges (10 atoms, 576 k-points, spin-polarised): 83 s on 16 vCPUs (AMD EPYC)."]}}